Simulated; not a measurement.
{"formula": "ScHfZrRh", "space_group": "P4mm", "property": "orbital make-up of the electronic states", "method": {"name": "r²SCAN, with Löwdin's projections of the states", "program": "our DFT code", "known_error": "In our tests on 61 crystals, our DFT code and VASP agreed within 0.05 eV on a centre and 1 point on a share nine times in ten, but another choice of orbitals often changes a share by 10 to 60% of itself, and typically moves a centre by 0.1 eV, or by 0.3 for an early metal's d and 0.7 for a metal's p."}, "notes": ["Our DFT code projects the states on free atoms' orbitals, made orthogonal by Löwdin's method, and our own script averages over energy, so counts and shares are approximate.", "A shell's centre is the mean energy of the middle 80% of its filled states, over all its element's atoms, and its marks are the means around their 10% and 90% points. Its count includes its share of the bonds, so a formally empty shell has one too.", "Energies are from the Fermi level, and states are counted down to −12 eV, or −17 for Sc 3d, Hf 5d and Zr 4d. A shell may have gaps between its marks, so its centre is a mean and needn't be a level. Weight in a distant band can pull a mark far out, and the centre too.", "Densities of states are of both spins, and are converged to about 5%, except beside narrow peaks and in dips. Those at the Fermi level are averaged over about 0.1 eV, so beside a steep edge they take in its tail.", "The rest of the states lies in shells that aren't named, such as most elements' outer s, or in no orbital, as between the atoms. Most metals' empty p shells aren't projected on, so their neighbours' counts and shares take in part of that weight.", "The d shell of Sc is wide enough to take in part of the neighbours' states, so its weight in the filled states and at the Fermi level can be too high.", "These states are calculated without spin–orbit coupling, which would split Hf 5d."], "caution": "The crystal's structure or ground state is in some doubt; see the notes after the results.", "values": {"filled_shells": {"Sc 3d": {"electrons_per_atom": 1.7, "centre_eV": -1.91, "lower_mark_eV": -3.9, "upper_mark_eV": -0.2}, "Hf 5d": {"electrons_per_atom": 2.9, "centre_eV": -2.18, "lower_mark_eV": -4.2, "upper_mark_eV": -0.5}, "Zr 4d": {"electrons_per_atom": 3.2, "centre_eV": -1.25, "lower_mark_eV": -2.9, "upper_mark_eV": -0.3}, "Rh 4d": {"electrons_per_atom": 8.4, "centre_eV": -3.13, "lower_mark_eV": -4.2, "upper_mark_eV": -1.7}}, "states_at_the_fermi_level_per_eV_per_atom": 0.79, "mean_states_per_eV_per_atom_in_ranges_from_the_fermi_level": {"−1.5 to 0 eV": 0.92, "−0.3 to 0 eV": 0.82, "0 to 0.3 eV": 0.91, "0 to 1.5 eV": 1.0}, "shares_at_the_fermi_level_percent": {"Zr 4d": 25, "Sc 3d": 25, "Hf 5d": 18, "Rh 4d": 15, "the rest": 16}, "states_at_the_fermi_level_per_eV_per_atom_of_its_element": {"Sc 3d": 0.8, "Hf 5d": 0.56, "Zr 4d": 0.8, "Rh 4d": 0.48}}, "structure": {"cell": {"a": 3.265, "c": 7.559}, "sites": [["Sc", "1a", 0, 0, 0], ["Hf", "1a", 0, 0, 0.42], ["Zr", "1b", 0.5, 0.5, 0.6943], ["Rh", "1b", 0.5, 0.5, 0.2107]], "relaxed_in": "r²SCAN", "starting_structure": "a calculated one from the Alexandria database"}, "ground_state": {"method": "r²SCAN", "program": "our DFT code", "energy_above_hull_meV_per_atom": 64, "magnetic_order": "ferromagnetic", "kind_of_order_is_decided_in_this_method": false}, "notes_on_the_results": {"notes": ["Within 1.5 eV of the Fermi level the density of states, per eV and atom and averaged over about 0.1 eV, is highest (1.69) at the upper end of that range. Within 1.5 eV of the Fermi level it is lowest (0.71) at the lower end of that range.", "The remaining notes are on the crystal's structure and ground state.", "The magnetic order is undecided, since the lowest states are too close to rank with confidence. DFT often gives a metal weak moments that the real one lacks, so this one's may not be real."]}, "run_times": {"this_property": ["Our DFT code, r²SCAN single point with density of states (4 atoms, 605 k-points, 3,600-point k-mesh for the density of states, spin-polarised): 2.4 min on 4 vCPUs (Intel Xeon)."]}}